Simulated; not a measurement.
{"formula": "CsMn(NO2)3", "space_group": "R3", "property": "effective masses", "method": {"name": "r²SCAN+U without spin–orbit coupling or phonons, as the bare bands' conductivity masses, averaged over each edge's carriers at 300 K", "program": "The DFT code and BoltzTraP2 26.3.1"}, "notes": ["A carrier's mass is the harmonic mean over directions.", "The distance to the next band is the least at one k-point, among the states within 0.1 eV of the edge.", "The moments are held in their order, which a real crystal may have lost at 300 K. Another order, even of nearly the same energy, can halve or double a heavy mass.", "These masses can depend strongly on the U, and with the same U two codes differed by a quarter in one of our tests. Real carriers in such a crystal may hop as small polarons, which are left out.", "The remaining notes are on the crystal's structure and ground state.", "In our tests on oxides of divalent Mn or Ni, the gap in r²SCAN with a U was mostly too narrow, by up to 1.8 eV.", "r²SCAN+U can choose the wrong magnetic order, or give one to a crystal that really has none."], "caution": "Some of these results are doubtful; see the notes after them.", "values": {"electron_mass_mₑ": 15, "electron_masses_by_direction_mₑ": {"in the ab plane": 15, "along c": 16}, "electron_density_of_states_mass_mₑ": 21, "effective_density_of_conduction_states_at_300_K_per_cm3": 2.4e+21, "distance_to_the_next_conduction_band_of_its_spin_eV": 0.01, "hole_mass_mₑ": 7.2, "hole_masses_by_direction_mₑ": {"in the ab plane": 9.2, "along c": 5.1}, "hole_density_of_states_mass_mₑ": 7.8, "effective_density_of_valence_states_at_300_K_per_cm3": 5.5e+20, "distance_to_the_next_valence_band_of_its_spin_eV": 0.0}, "structure": {"cell": {"a": 7.605, "c": 9.173}, "sites": [["Cs", "3a", 0, 0, 0], ["Mn", "3a", 0, 0, 0.4603], ["N", "9b", 0.1851, 0.3907, 0.3014], ["O", "9b", 0.0142, 0.2307, 0.2921], ["O", "9b", 0.1, 0.7064, 0.4029]], "relaxed_in": "r²SCAN+U (U = 1.7 eV on Mn)", "starting_structure": "a calculated one from the Open Quantum Materials Database"}, "ground_state": {"method": "r²SCAN+U", "program": "dft", "energy_above_hull_meV_per_atom": 201, "magnetic_order": "antiferromagnetic"}, "notes_on_the_results": {"notes": ["The magnetic cell is twice as large as the crystal's primitive cell. That folds the bands, so the next band can be the same one, brought from another wavevector."], "on_the_method": {"known_error": "We have no test on magnets or on bands as narrow as its electrons' and holes', whose masses depend strongly on the functional and the U, and whose real carriers often hop as small polarons."}}, "run_times": {"this_property": ["r²SCAN+U single point with band energies, 6 runs (22 atoms, 5×5×5 k-mesh, spin-polarised): from 19 s (bands at 2 k-points) to 2.4 min (bands at 320 k-points) on 16 vCPUs, summing to 6.8 min.", "BoltzTraP2, band interpolation and Boltzmann transport (22 atoms, 16 bands, 417 irreducible k-points): 7 s on 4 vCPUs (AMD EPYC).", "Together these used 1.8 vCPU-hours."]}}